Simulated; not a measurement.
{"material": "amorphous B₅₇H₂₂Si₂₁ at 2.141 g/cm³", "family": "covalent amorphous films", "design": {"base": "B", "second": "Si", "second_percent": 21, "third": "H", "third_percent": 22, "fourth": null, "fourth_percent": 0, "packing": 97}, "nominal_atomic_percent": {"B": 57.0, "H": 22.0, "Si": 21.0}, "method": "One cell of this glass, which learned potentials quenched from the melt and DFT then relaxed. One cell's values scatter about the glass's. Springs hindered gas molecules from forming while it was hot, and where there is Si they also hinder any O from bonding to C or H. The density is an input. So fast a quench leaves far more dangling bonds than a real film has, and the composition may really crystallise or unmix. VASP then calculated the cells in r²SCAN+rVV10 at one k-point, without spin. A cell counts as relaxed if no force is over 0.15 eV/Å. A learned potential proposes how the ions follow a strain or a field, and directions in which it slides are pinned. That can leave one cell's modulus a fifth too high. The moduli are Voigt's averages, an upper bound. Neighbours are counted within 0.4 Å of the sum of their covalent radii but not across four-membered rings, and their means are over the atoms other than hydrogen. The mean bond length averages each kind of bond's median, and leaves out bonds to hydrogen. The formation energy is from the elements' crystals and molecules, whose runs had their own cutoff and k-meshes, with no correction. The electrons' responses are plain r²SCAN's. The spectrum is of independent electrons on a finer mesh, with the empty bands raised by HSE06's shift. The index is at 633 nm, from ε∞ in a finite field, with that spectrum's dispersion. A defect's absorption can pull a cell's index below √ε∞.", "check_against_measurements": {"summary": "Against measurements on deposited films, at their measured densities, this method's mean error, and its root-mean-square error in a change, were: Young's modulus 15% high and 31% (9 cases, and 4 with no value); index 31% high and 76% (10 cases, and 7 with no value); dielectric constant κ 4% low and 23% (13 cases, and 1 with no value). Over amorphous materials of all sorts, they were 1% high and 2% for 50 bond lengths, and 1% high and 13% for 53 coordination numbers. The index did no better than predicting no change. No formation energy or thermal conductivity was compared.", "properties": {"Young's modulus": {"bar": "missed, with an error in a change of 31%, against a bar of 22% and 143% for predicting no change", "least_change_taken_as_resolved": "37%"}, "dielectric constant κ": {"bar": "missed, with an error in a change of 23%, against a bar of 15% and 40% for predicting no change", "least_change_taken_as_resolved": "27%"}, "mean bond length": {"bar": "missed, with an error in a change of 2.7% among films, against a bar of 2% and 22% for predicting no change", "least_change_taken_as_resolved": "4%"}, "mean coordination number": {"bar": "missed, with an error in a change of 13% (15% among films), against a bar of 10% and 69% for predicting no change", "least_change_taken_as_resolved": "17%"}}, "failed": {"refractive index": "an error in a change of 76%, against a bar of 3.5% and 18% for predicting no change"}}, "atoms_in_the_cell": {"B": 66, "H": 26, "Si": 24}, "density_g_per_cm3": 2.141, "youngs_modulus_gpa": 152.918, "mean_coordination": 5.5, "mean_bond_length_angstrom": 1.899, "formation_energy_ev_per_atom": 0.127, "pressure_gpa": 1.551, "static_dielectric_constant": 17.288, "refractive_index": 3.303, "bulk_modulus_gpa": 100.62, "shear_modulus_gpa": 61.329, "electronic_dielectric_constant": 12.977, "hse06_gap_between_levels_at_gamma_ev": 0.814, "failures": [], "structure_from_the_learned_potential": {"cubic_cell_side_angstrom": 10.312, "positions_angstrom": {"B": [[5.081, 4.552, 8.236], [4.991, 2.918, 8.801], [4.268, 6.991, 3.433], [2.163, 3.114, 9.426], [7.371, 3.79, 2.633], [3.265, 8.205, 4.25], [2.915, 7.746, 5.923], [9.081, 9.724, 9.935], [3.309, 0.577, 8.06], [3.405, 5.529, 0.174], [4.989, 8.476, 4.045], [9.281, 6.517, 10.127], [7.948, 10.065, 0.986], [2.482, 6.025, 9.007], [4.245, 5.803, 9.005], [4.487, 7.701, 6.741], [6.516, 9.111, 0.561], [5.885, 6.94, 4.32], [6.809, 1.835, 5.466], [1.85, 4.799, 10.131], [1.351, 3.765, 3.834], [3.104, 3.876, 0.526], [8.196, 2.631, 1.608], [6.819, 8.01, 9.415], [9.154, 8.899, 1.307], [8.919, 7.293, 5.833], [3.336, 5.089, 7.528], [0.438, 8.919, 1.886], [8.422, 7.094, 1.341], [8.302, 4.267, 4.119], [9.863, 7.166, 4.394], [5.724, 8.151, 5.615], [2.98, 6.546, 4.618], [3.697, 6.162, 6.182], [10.026, 3.312, 3.95], [8.129, 0.656, 5.31], [0.291, 6.847, 5.991], [3.861, 2.6, 10.047], [7.545, 8.597, 1.871], [1.418, 8.108, 6.606], [4.16, 3.408, 7.362], [8.785, 0.464, 3.736], [5.464, 6.414, 5.943], [7.994, 0.97, 2.211], [3.429, 2.215, 8.405], [7.568, 6.468, 10.157], [4.738, 4.281, 10.056], [6.701, 7.446, 0.902], [9.112, 3.796, 2.542], [6.937, 1.0, 3.818], [9.605, 1.7, 4.911], [10.11, 7.647, 0.771], [2.467, 3.393, 7.582], [9.834, 8.025, 9.353], [1.639, 4.618, 8.406], [8.357, 2.124, 6.226], [6.522, 2.967, 4.047], [7.404, 3.502, 5.602], [10.297, 8.469, 5.613], [4.151, 8.999, 5.525], [6.741, 2.179, 2.43], [9.174, 3.384, 5.404], [8.417, 8.898, 8.555], [8.372, 7.212, 8.839], [7.353, 9.852, 9.578], [4.545, 5.712, 4.623]], "H": [[5.827, 6.818, 1.391], [9.729, 5.425, 9.964], [7.27, 8.676, 3.012], [1.237, 2.396, 9.708], [4.619, 3.108, 6.318], [9.687, 4.607, 1.896], [4.306, 10.222, 8.069], [0.926, 4.941, 0.539], [5.863, 1.539, 6.118], [7.833, 2.465, 9.046], [6.761, 4.679, 2.131], [5.363, 9.613, 0.75], [6.671, 8.784, 6.025], [5.645, 4.385, 0.497], [2.492, 8.861, 3.63], [5.977, 2.272, 8.779], [9.998, 4.006, 6.155], [0.323, 1.264, 5.336], [8.177, 2.779, 0.441], [5.747, 2.056, 1.789], [8.536, 6.384, 2.311], [7.132, 5.382, 10.014], [0.848, 5.833, 6.271], [4.106, 1.666, 0.434], [1.791, 2.9, 6.705], [6.776, 0.399, 8.997]], "Si": [[10.284, 0.604, 8.908], [4.644, 3.803, 4.013], [3.589, 6.942, 1.561], [3.277, 0.533, 5.999], [1.395, 0.32, 1.524], [1.335, 7.128, 1.977], [4.989, 7.638, 8.652], [9.914, 9.08, 3.645], [8.492, 6.056, 7.316], [8.53, 9.266, 6.492], [9.909, 1.79, 2.528], [2.901, 3.406, 2.461], [3.154, 1.075, 2.877], [1.437, 10.018, 7.251], [6.537, 4.949, 6.859], [1.22, 5.825, 3.945], [8.96, 2.343, 8.115], [5.171, 0.021, 3.535], [7.919, 6.305, 4.304], [10.02, 4.405, 7.86], [2.759, 2.553, 4.811], [3.962, 8.693, 0.129], [2.288, 10.041, 9.619], [1.432, 7.828, 8.658]]}}, "structure_relaxed_by_dft": {"cubic_cell_side_angstrom": 10.312, "positions_angstrom": {"B": [[5.104, 4.565, 8.208], [5.011, 2.912, 8.746], [4.228, 7.007, 3.442], [2.182, 3.146, 9.395], [7.384, 3.807, 2.604], [3.237, 8.234, 4.275], [2.908, 7.758, 5.947], [9.098, 9.725, 9.924], [3.325, 0.559, 8.155], [3.416, 5.543, 0.151], [4.967, 8.486, 4.032], [9.281, 6.494, 10.165], [7.949, 10.063, 1.0], [2.513, 6.032, 9.02], [4.288, 5.806, 8.982], [4.496, 7.691, 6.742], [6.505, 9.125, 0.567], [5.862, 6.937, 4.302], [6.788, 1.834, 5.428], [1.867, 4.855, 10.129], [1.408, 3.705, 3.855], [3.118, 3.875, 0.502], [8.205, 2.659, 1.565], [6.845, 8.03, 9.405], [9.176, 8.876, 1.287], [8.887, 7.276, 5.837], [3.345, 5.091, 7.511], [0.431, 8.871, 1.922], [8.347, 7.063, 1.357], [8.27, 4.286, 4.103], [9.87, 7.131, 4.409], [5.712, 8.139, 5.593], [2.951, 6.56, 4.635], [3.683, 6.157, 6.186], [10.068, 3.267, 3.933], [8.11, 0.649, 5.29], [0.245, 6.85, 5.996], [3.876, 2.63, 10.021], [7.521, 8.582, 1.86], [1.404, 8.209, 6.608], [4.179, 3.399, 7.333], [8.809, 0.494, 3.73], [5.455, 6.4, 5.926], [8.004, 0.993, 2.194], [3.478, 2.228, 8.359], [7.551, 6.458, 10.151], [4.755, 4.281, 10.024], [6.693, 7.431, 0.908], [9.119, 3.799, 2.552], [6.936, 1.033, 3.764], [9.593, 1.686, 4.967], [10.105, 7.583, 0.847], [2.459, 3.408, 7.584], [9.814, 8.029, 9.357], [1.648, 4.62, 8.398], [8.323, 2.128, 6.223], [6.506, 2.972, 4.008], [7.375, 3.498, 5.571], [10.24, 8.47, 5.627], [4.162, 8.981, 5.554], [6.744, 2.218, 2.379], [9.17, 3.372, 5.382], [8.412, 8.888, 8.554], [8.384, 7.182, 8.843], [7.357, 9.859, 9.59], [4.507, 5.706, 4.617]], "H": [[5.799, 6.819, 1.392], [9.73, 5.401, 9.997], [7.3, 8.705, 3.017], [1.247, 2.422, 9.685], [4.624, 3.115, 6.28], [9.724, 4.607, 1.922], [4.3, 10.149, 8.077], [0.957, 5.009, 0.561], [5.817, 1.499, 6.047], [7.799, 2.577, 9.067], [6.792, 4.718, 2.115], [5.354, 9.614, 0.784], [6.657, 8.781, 6.004], [5.649, 4.37, 0.482], [2.461, 8.908, 3.679], [5.992, 2.252, 8.711], [9.978, 4.034, 6.105], [0.306, 1.241, 5.407], [8.194, 2.827, 0.401], [5.769, 2.098, 1.708], [8.464, 6.348, 2.332], [7.124, 5.367, 9.992], [0.868, 5.896, 6.357], [4.112, 1.678, 0.399], [1.752, 2.879, 6.758], [6.808, 0.422, 8.999]], "Si": [[10.272, 0.698, 8.976], [4.613, 3.783, 4.004], [3.566, 6.922, 1.575], [3.428, 0.527, 6.128], [1.355, 0.301, 1.655], [1.32, 7.033, 1.995], [5.04, 7.626, 8.631], [9.894, 9.056, 3.671], [8.493, 6.02, 7.318], [8.508, 9.236, 6.462], [9.897, 1.813, 2.492], [2.927, 3.394, 2.416], [3.206, 1.081, 2.815], [1.526, 10.025, 7.464], [6.544, 4.941, 6.829], [1.203, 5.785, 3.989], [8.908, 2.391, 8.128], [5.233, 10.296, 3.383], [7.899, 6.323, 4.272], [10.035, 4.421, 7.87], [2.783, 2.385, 4.767], [3.917, 8.61, 0.074], [2.319, 10.102, 9.759], [1.421, 7.819, 8.691]]}}, "run_times": ["melt and quenches on learned NEPs in LAMMPS, and an anneal on PET-MAD-S 1.6, 6 runs (116 to 119 atoms): 8,406 to 9,159 s each on 4 vCPUs (AMD EPYC).", "r²SCAN+rVV10 relaxation in VASP, 6 runs (116 to 119 atoms): 354 to 825 s each on 16 vCPUs (AMD EPYC, Intel Xeon).", "r²SCAN response to a field in VASP, 4 runs (116 to 119 atoms): 344 to 1,179 s each on 16 vCPUs (AMD EPYC, Intel Xeon).", "r²SCAN+rVV10 force constants in VASP, 3 runs (116 to 119 atoms): 550 to 844 s each on 16 vCPUs (AMD EPYC).", "r²SCAN+rVV10 elastic constants in VASP, 6 runs (116 to 119 atoms): 411 to 4,276 s each on 16 vCPUs (AMD EPYC, Intel Xeon).", "HSE06 levels in VASP, 4 runs (116 to 119 atoms): 54 to 63 s each on 16 vCPUs (AMD EPYC).", "r²SCAN optical spectrum in VASP, 4 runs (116 to 119 atoms): 170 to 304 s each on 16 vCPUs (AMD EPYC, Intel Xeon).", "r²SCAN+rVV10 force constants in VASP, with no result: 459 s on 16 vCPUs (AMD EPYC)."]}